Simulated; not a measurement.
{"formula": "MoO3", "space_group": "Pna2_1", "property": "spin–orbit splittings at the band edges", "method": {"name": "r²SCAN with spin–orbit coupling", "program": "dft", "known_error": "In our tests on 11 semiconductors with no atom heavier than tellurium, r²SCAN's split-off energies were typically 5% under the measured ones (in Carrier and Wei, arXiv:cond-mat/0403409), while its gaps are usually too narrow, and its spin splittings have had only one test against measurement (Sakano et al., arXiv:1205.3005)."}, "notes": ["The bands, and so the gap, were made self-consistent with spin–orbit coupling, with no atom moved.", "Coordinates of k are in the reciprocal axes of the conventional cell.", "The remaining notes are on the crystal's structure and ground state.", "The gap in r²SCAN is typically 20 to 30% too narrow, by our tests."], "values": {"r²SCAN_gap_without_the_coupling_eV": 2.19, "r²SCAN_gap_with_the_coupling_eV": 2.18, "valence_top_at": "Γ", "conduction_bottom_at": "near k = (0.5, 0.5, 0.09)", "valence_spin_splitting_meV": 0, "valence_spin_splitting_coefficient_α_eV_Å": "under 0.05", "conduction_spin_splitting_meV": 0}, "measured": ["Measured on MoO3 (Pnma): band gap 2.9 eV (direct).", "Measured on MoO3 (orthorhombic alpha-MoO3, Pnma): band gap 3.2 eV."], "structure": {"cell": {"a": 5.587, "b": 5.423, "c": 7.163}, "sites": [["Mo", "4a", 0.0834, 0.006, 0], ["O", "4a", 0.0083, 0.9309, 0.2479], ["O", "4a", 0.1987, 0.2867, 0.4594], ["O", "4a", 0.2488, 0.271, 0.0362]], "relaxed_in": "r²SCAN", "starting_structure": "a calculated one from the Materials Project"}, "ground_state": {"method": "r²SCAN", "program": "dft", "energy_above_hull_meV_per_atom": 0, "magnetic_order": "none"}, "notes_on_the_results": {"notes": ["Without the coupling, neither edge is a threefold level that lies clear of the other bands, so no split-off energy is given.", "Spins at the valence edge: the band's two branches lie within 1 meV of each other. Near Γ they have no splitting that is linear in k, or one with a coefficient under 0.05 eV Å.", "Spins at the conduction edge: the band's two branches lie within 1 meV of each other. The edge lies 0.082 Å⁻¹ from the zone-boundary point k = (0.5, 0.5, 0), where time reversal makes them meet, and 82 meV lower than the band there. That is more than the splitting, so the edge has been moved by something else, and no linear coefficient describes it.", "The remaining notes are on the crystal's structure and ground state.", "The crystal's relaxation began in space group Pc with 16 atoms in the primitive cell, and ended within 0.03 Å of the higher symmetry of space group Pna2_1."]}, "run_times": {"this_property": ["r²SCAN+SOC single point with band energies (16 atoms, 48 k-points, with a search for the band edges over many further k-points): 33 s on 16 vCPUs (AMD EPYC)."]}}